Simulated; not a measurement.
{"material": "amorphous Ga₆₆In₂₃Si₁₁ oxide", "family": "amorphous oxide semiconductors", "design": {"base": "Ga", "second": "Si", "second_percent": 11, "third": "In", "third_percent": 23, "fourth": null, "fourth_percent": 0}, "nominal_atomic_percent": {"Ga": 25.83, "In": 9.0, "O": 60.86, "Si": 4.31}, "method": "One cell of this glass, which learned potentials quenched from the melt and DFT then relaxed. One cell's values scatter about the glass's. Springs kept the hot anions from pairing. So fast a quench leaves more disorder than a real glass has, and the composition may really crystallise or unmix. VASP then calculated the cells in r²SCAN+rVV10 at one k-point, without spin. A cell counts as relaxed if no force is over 0.15 eV/Å. A learned potential proposes how the ions follow a strain or a field, and directions in which it slides are pinned. That can leave one cell's modulus a fifth too high. The moduli are Voigt's averages, an upper bound. Neighbours are counted within 1.32 times the cation's usual distance to its three nearest anions, and their means are over the cations. The mean bond length averages each kind of bond's median. The formation energy is from the elements' crystals and molecules, whose runs had their own cutoff and k-meshes, with no correction. The electrons' responses are plain r²SCAN's. The spectrum is of independent electrons on a finer mesh, with the empty bands raised by HSE06's shift. Tauc's line is fitted where α is 30,000 to 200,000 per cm, and no gap is given where it ends well below the cells' lowest transitions. The index is at 633 nm, from ε∞ in a finite field, with that spectrum's dispersion.", "check_against_measurements": {"summary": "Against measurements on dense films and bulk glasses of oxides and oxynitrides, this method's mean error, and its root-mean-square error in a change, were: density 1% low and 5% (45 cases); Young's modulus 18% low and 21% (29 cases); index 1% high and 3% (34 cases); dielectric constant κ 3% low and 37% (76 cases); Tauc gap 13% low and 23% (31 cases, and 1 with no value). Over amorphous materials of all sorts, they were 1% high and 2% for 50 bond lengths, and 1% high and 13% for 53 coordination numbers. No formation energy or thermal conductivity was compared.", "properties": {"density": {"bar": "met", "least_change_taken_as_resolved": "12%"}, "Young's modulus": {"bar": "missed, with an error in a change of 21% (23% among films), against a bar of 11% and 64% for predicting no change", "least_change_taken_as_resolved": "26%"}, "refractive index": {"bar": "missed, with an error in a change of 4.1% among films, against a bar of 3.5% and 19% for predicting no change", "least_change_taken_as_resolved": "7%"}, "dielectric constant κ": {"bar": "missed, with an error in a change of 37% (45% among films), against a bar of 15% and 90% for predicting no change", "least_change_taken_as_resolved": "57%"}, "mean bond length": {"bar": "missed, with an error in a change of 2.7% among films, against a bar of 2% and 22% for predicting no change", "least_change_taken_as_resolved": "4%"}, "mean coordination number": {"bar": "missed, with an error in a change of 13% (15% among films), against a bar of 10% and 69% for predicting no change", "least_change_taken_as_resolved": "17%"}}}, "atoms_in_the_cell": {"Ga": 25, "In": 9, "O": 59, "Si": 4}, "density_g_per_cm3": 5.255, "youngs_modulus_gpa": 105.89, "mean_coordination": 4.658, "mean_bond_length_angstrom": 1.932, "formation_energy_ev_per_atom": -2.046, "static_dielectric_constant": 10.392, "refractive_index": 1.889, "bulk_modulus_gpa": 95.324, "shear_modulus_gpa": 40.266, "electronic_dielectric_constant": 3.451, "hse06_gap_between_levels_at_gamma_ev": 3.084, "failures": [], "structure_from_the_learned_potential": {"cubic_cell_side_angstrom": 10.704, "positions_angstrom": {"Ga": [[8.05, 5.67, 3.56], [2.982, 3.39, 5.883], [8.171, 3.517, 8.479], [4.144, 4.705, 1.14], [10.535, 8.105, 2.53], [10.395, 4.942, 2.051], [1.878, 10.489, 2.241], [8.606, 8.895, 10.688], [4.278, 6.746, 9.477], [4.46, 2.229, 3.272], [9.345, 5.414, 6.215], [9.275, 8.337, 7.958], [3.439, 7.784, 2.759], [4.994, 2.025, 9.835], [8.545, 0.578, 7.061], [2.724, 4.061, 8.986], [0.612, 0.037, 9.651], [5.819, 2.241, 6.615], [4.812, 10.524, 1.433], [5.342, 5.158, 7.517], [1.332, 6.22, 10.481], [10.447, 3.137, 10.394], [3.924, 10.385, 4.94], [6.556, 8.114, 2.523], [1.696, 2.884, 2.828]], "In": [[7.02, 0.733, 4.059], [0.422, 2.596, 7.285], [7.096, 3.143, 1.827], [4.184, 10.141, 8.506], [4.933, 5.313, 4.353], [9.877, 0.668, 2.04], [7.464, 5.951, 10.52], [0.633, 10.217, 5.495], [8.562, 8.367, 5.031]], "O": [[0.45, 1.872, 9.231], [9.671, 9.34, 1.457], [1.196, 7.432, 9.169], [4.822, 9.383, 6.549], [0.28, 8.66, 7.041], [6.5, 6.645, 3.648], [7.167, 9.367, 3.78], [8.64, 7.043, 6.675], [3.605, 5.485, 8.202], [5.988, 6.118, 9.02], [8.363, 1.768, 2.917], [6.018, 4.795, 0.967], [9.193, 1.605, 0.288], [3.792, 8.374, 4.556], [2.795, 7.855, 7.037], [7.412, 1.528, 5.982], [8.208, 1.56, 8.613], [9.772, 9.804, 9.283], [8.187, 4.691, 5.033], [5.757, 3.578, 3.471], [7.378, 10.328, 10.513], [4.822, 3.793, 6.098], [0.231, 6.518, 1.242], [1.982, 9.92, 8.598], [1.002, 4.698, 3.344], [4.051, 3.524, 10.116], [10.185, 9.425, 4.054], [2.819, 5.226, 5.203], [1.75, 8.601, 2.496], [8.283, 9.525, 6.831], [10.236, 0.935, 6.494], [5.079, 6.6, 6.165], [4.885, 8.716, 1.92], [0.248, 6.084, 5.575], [0.306, 3.295, 1.44], [3.548, 0.092, 2.902], [9.329, 7.034, 3.477], [4.285, 0.449, 10.517], [8.721, 7.45, 9.505], [8.803, 4.18, 10.073], [1.074, 0.246, 0.697], [0.896, 1.117, 3.171], [3.862, 6.016, 2.678], [4.307, 8.488, 9.607], [2.509, 2.876, 7.593], [9.571, 4.013, 7.428], [5.766, 1.191, 2.266], [8.563, 4.769, 2.035], [6.707, 2.193, 10.56], [3.349, 3.168, 1.921], [6.524, 3.691, 7.8], [1.072, 4.507, 9.746], [7.476, 7.685, 1.03], [2.471, 0.081, 5.885], [5.074, 1.314, 8.093], [3.18, 6.042, 0.151], [2.933, 2.518, 4.277], [5.101, 1.122, 4.938], [0.968, 3.54, 5.557]], "Si": [[1.593, 8.416, 7.981], [7.885, 1.1, 10.179], [1.227, 5.027, 4.942], [4.145, 7.945, 6.136]]}}, "structure_relaxed_by_dft": {"cubic_cell_side_angstrom": 10.659, "positions_angstrom": {"Ga": [[8.005, 5.629, 3.559], [2.975, 3.382, 5.869], [8.129, 3.484, 8.472], [4.122, 4.676, 1.132], [10.481, 8.07, 2.511], [10.348, 4.929, 2.057], [1.903, 10.442, 2.226], [8.549, 8.844, 10.644], [4.259, 6.746, 9.445], [4.444, 2.184, 3.235], [9.296, 5.37, 6.202], [9.233, 8.284, 7.927], [3.42, 7.722, 2.728], [4.973, 2.039, 9.764], [8.518, 0.564, 7.028], [2.698, 4.066, 8.954], [0.592, 0.03, 9.613], [5.811, 2.241, 6.561], [4.836, 10.467, 1.375], [5.333, 5.153, 7.492], [1.306, 6.222, 10.43], [10.405, 3.115, 10.368], [3.941, 10.334, 4.915], [6.516, 8.074, 2.525], [1.688, 2.871, 2.834]], "In": [[7.021, 0.738, 4.038], [0.421, 2.58, 7.251], [7.077, 3.125, 1.809], [4.13, 10.125, 8.439], [4.915, 5.268, 4.34], [9.846, 0.662, 2.062], [7.445, 5.911, 10.496], [0.662, 10.219, 5.409], [8.528, 8.326, 5.022]], "O": [[0.444, 1.858, 9.191], [9.625, 9.309, 1.438], [1.149, 7.4, 9.087], [4.829, 9.347, 6.514], [0.26, 8.644, 6.96], [6.457, 6.609, 3.652], [7.124, 9.329, 3.777], [8.57, 6.992, 6.66], [3.58, 5.486, 8.162], [5.973, 6.12, 8.997], [8.365, 1.8, 2.928], [5.994, 4.773, 0.957], [9.154, 1.565, 0.297], [3.796, 8.328, 4.518], [2.787, 7.835, 6.986], [7.421, 1.556, 5.943], [8.169, 1.534, 8.581], [9.694, 9.766, 9.233], [8.144, 4.622, 5.019], [5.742, 3.543, 3.447], [7.295, 10.272, 10.492], [4.817, 3.795, 6.062], [0.21, 6.513, 1.238], [1.951, 9.881, 8.551], [1.021, 4.721, 3.331], [4.037, 3.54, 10.076], [10.119, 9.404, 4.018], [2.814, 5.232, 5.206], [1.744, 8.559, 2.5], [8.209, 9.473, 6.806], [10.208, 0.925, 6.456], [5.087, 6.574, 6.143], [4.855, 8.66, 1.883], [0.244, 6.08, 5.586], [0.292, 3.254, 1.475], [3.577, 0.109, 2.884], [9.293, 6.989, 3.483], [4.24, 0.472, 10.45], [8.699, 7.38, 9.476], [8.769, 4.147, 10.066], [1.071, 0.262, 0.702], [0.912, 1.084, 3.208], [3.84, 5.952, 2.666], [4.268, 8.492, 9.576], [2.502, 2.859, 7.575], [9.536, 3.99, 7.427], [5.791, 1.167, 2.231], [8.515, 4.758, 2.011], [6.682, 2.195, 10.503], [3.326, 3.119, 1.89], [6.484, 3.674, 7.797], [1.049, 4.491, 9.731], [7.452, 7.637, 1.046], [2.496, 0.088, 5.885], [5.054, 1.319, 8.027], [3.15, 6.045, 0.164], [2.929, 2.513, 4.266], [5.105, 1.126, 4.914], [0.952, 3.534, 5.524]], "Si": [[1.565, 8.388, 7.906], [7.842, 1.076, 10.144], [1.225, 5.032, 4.934], [4.149, 7.91, 6.101]]}}, "run_times": ["melt and quench on the learned potential PET-MAD-S 1.6 (with VASP's single points, to correct its pressure), 6 runs (97 to 100 atoms): 1,640 to 4,463 s each on 16 vCPUs (AMD EPYC, Intel Xeon).", "r²SCAN+rVV10 relaxation in VASP, 6 runs (97 to 100 atoms): 709 to 7,158 s each on 16 vCPUs (AMD EPYC, Intel Xeon).", "r²SCAN response to a field in VASP, 4 runs (97 to 100 atoms): 1,266 to 3,177 s each on 16 vCPUs (AMD EPYC, Intel Xeon).", "r²SCAN+rVV10 force constants in VASP, 4 runs (97 to 100 atoms): 1,753 to 2,754 s each on 16 vCPUs (AMD EPYC).", "r²SCAN+rVV10 elastic constants in VASP, 6 runs (97 to 100 atoms): 2,399 to 3,084 s each on 16 vCPUs (AMD EPYC, Intel Xeon).", "HSE06 levels in VASP, 4 runs (97 to 100 atoms): 277 to 437 s each on 16 vCPUs (AMD EPYC).", "r²SCAN optical spectrum in VASP, 4 runs (97 to 100 atoms): 1,349 to 6,411 s each on 16 vCPUs (AMD EPYC, Intel Xeon)."]}